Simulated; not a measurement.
{"formula": "Be2GeSiP4", "space_group": "I-4", "property": "piezoelectric response", "method": {"name": "r²SCAN, from the Berry phases and stresses of strained cells, the Born charges and the vibrations at Γ, at 0 K", "program": "dft", "known_error": "In our tests of r²SCAN on three crystals like wurtzite, d₃₃ was 2 to 20% from the measured one, and a soft crystal's coefficients, or those whose electrons' and atoms' parts largely cancel, can be much further off."}, "notes": ["The coefficients are the independent ones of one domain, in Voigt's notation, with x along a and y in the plane of a and b. e is for a held strain, and d for a free crystal."], "caution": "Some of these results are doubtful; see the notes after them.", "values": {"largest_longitudinal_e_C_per_m2": 0.17, "largest_longitudinal_d_pC_per_N": 1.0, "largest_shear_d_pC_per_N": 1.8, "size_of_hydrostatic_d_pC_per_N": 0.0, "largest_longitudinal_g_mV_m_per_N": 10.5, "largest_thickness_coupling_k2_percent": 0.1, "largest_shear_thickness_coupling_k2_percent": 0.3, "largest_clamped_film_e31f_C_per_m2": 0.16, "largest_harvesting_figure_GPa": 0.3, "e_C_per_m2": {"e14": -0.16, "e15": 0.0, "e31": -0.02, "e36": -0.13}, "d_pC_per_N": {"d14": -1.8, "d15": 0.0, "d31": -0.1, "d36": -1.4}, "elastic_constants_GPa": {"C11": 168, "C12": 57.6, "C13": 58.7, "C33": 172, "C44": 88.6, "C66": 88.0, "C16": 0.3}}, "structure": {"cell": {"a": 5.151, "c": 10.295}, "sites": [["Be", "2a", 0, 0, 0], ["Be", "2c", 0, 0.5, 0.25], ["Ge", "2b", 0, 0, 0.5], ["Si", "2d", 0, 0.5, 0.75], ["P", "8g", 0.2306, 0.2437, 0.1274]], "relaxed_in": "r²SCAN", "starting_structure": "a calculated one from the Open Quantum Materials Database"}, "ground_state": {"method": "r²SCAN", "program": "dft", "energy_above_hull_meV_per_atom": 0, "magnetic_order": "none"}, "notes_on_the_results": {"notes": ["The longitudinal e is largest in size along (x, y, z) = (0.58, 0.58, 0.58), at −0.17 C/m². Of that, −0.65 comes from the electrons with the atoms held, and +0.48 from the atoms' shifts.", "A plate's most nearly longitudinal thickness vibration has a coupling k² of up to 0.1%, with the plate's normal along (x, y, z) = (0.60, 0.57, 0.57). Along it, the static permittivity with the cell held is 10.3, and the stiffness against stretching is 213 GPa. A shear thickness vibration's k² is up to 0.3%, with the normal along (x, y, z) = (0.71, 0.71, 0.00).", "In a film that its substrate holds in the plane, the transverse coefficient e₃₁,f, which is the charge on its faces for a stretch in the plane, is up to 0.16 C/m² in size, with the film's normal along a. The harvesting figure e₃₁,f²/ε is up to 0.3 GPa, with the normal along (x, y, z) = (1.00, 0.00, 0.03), where the film's relative permittivity is 10.2.", "In size, the largest longitudinal d is 1.0 pC/N, along (x, y, z) = (0.60, 0.56, 0.58). The largest voltage coefficient g of a plate with electrodes on its faces, which is d over the free crystal's permittivity, both along its normal, is 10.5 mV m/N, along (x, y, z) = (0.60, 0.56, 0.57). The largest shear coefficient of any cut is 1.8 pC/N in size, with the field along a, and the shear in the plane normal to the field. The crystal isn't polar, so an equal pressure on all sides gives no polarisation.", "The electrons' and the atoms' parts largely cancel, so e and the figures that follow from it are rough.", "The remaining notes are on the crystal's structure and ground state.", "At its size, the gap in r²SCAN is typically 20 to 40% too narrow, by our tests, and can be under half the real one."]}, "run_times": {"this_property": ["r²SCAN DFPT Γ-point phonons, permittivity and Born charges with their ground state (8 atoms, 128 k-points, 128-point k-mesh for the field's response in a reduced basis): 1.8 min on 16 vCPUs (AMD EPYC).", "r²SCAN single point with Berry-phase polarisation, 3 runs (8 atoms, 7×7×7 k-mesh): 15 to 23 s each on 4 vCPUs (AMD EPYC), summing to 55 s.", "r²SCAN single point with Berry-phase polarisation, 2 runs (8 atoms, 7×7×7 k-mesh): 8 to 13 s each on 16 vCPUs (AMD EPYC).", "Together these used 39 vCPU-minutes."]}}